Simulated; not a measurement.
{"material": "amorphous Ga₅₆In₃₄Sn₁₀ oxide", "family": "amorphous oxide semiconductors", "design": {"base": "Ga", "second": "In", "second_percent": 34, "third": "Sn", "third_percent": 10, "fourth": null, "fourth_percent": 0}, "nominal_atomic_percent": {"Ga": 21.96, "In": 13.33, "O": 60.78, "Sn": 3.92}, "method": "One cell of this glass, which learned potentials quenched from the melt and DFT then relaxed. One cell's values scatter about the glass's. Springs kept the hot anions from pairing. So fast a quench leaves more disorder than a real glass has, and the composition may really crystallise or unmix. VASP then calculated the cells in r²SCAN+rVV10 at one k-point, without spin. A cell counts as relaxed if no force is over 0.15 eV/Å. A learned potential proposes how the ions follow a strain or a field, and directions in which it slides are pinned. That can leave one cell's modulus a fifth too high. The moduli are Voigt's averages, an upper bound. Neighbours are counted within 1.32 times the cation's usual distance to its three nearest anions, and their means are over the cations. The mean bond length averages each kind of bond's median. The formation energy is from the elements' crystals and molecules, whose runs had their own cutoff and k-meshes, with no correction. The electrons' responses are plain r²SCAN's. ε∞ is from our DFT code, by perturbation theory on a 3×3×3 mesh, with the cells as VASP had relaxed them. The ions' part of κ is VASP's, with Born charges from a finite field at one k-point. The spectrum is VASP's, of independent electrons on a 3×3×3 mesh, with the empty bands raised by HSE06's shift. Tauc's line is fitted where α is 30,000 to 200,000 per cm, and no gap is given where it ends well below the cells' lowest transitions. The index is at 633 nm, from our DFT code's ε∞, with that spectrum's dispersion.", "check_against_measurements": {"summary": "Against measurements on dense films and bulk glasses of oxides and oxynitrides, this method's mean error, and its root-mean-square error in a change, were: density 1% low and 5% (45 cases); Young's modulus 18% low and 21% (29 cases); index 1% high and 3% (34 cases); dielectric constant κ 3% low and 37% (76 cases); Tauc gap 13% low and 23% (31 cases, and 1 with no value). Over amorphous materials of all sorts, they were 1% high and 2% for 50 bond lengths, and 1% high and 13% for 53 coordination numbers. No formation energy or thermal conductivity was compared. Those cases had ε∞ from VASP's finite field at one k-point, so the index and κ with our DFT code's ε∞ haven't been compared with measurements.", "properties": {"density": {"bar": "met", "least_change_taken_as_resolved": "12%"}, "Young's modulus": {"bar": "missed, with an error in a change of 21% (23% among films), against a bar of 11% and 64% for predicting no change", "least_change_taken_as_resolved": "26%"}, "refractive index": {"bar": "missed, with an error in a change of 4.1% among films, against a bar of 3.5% and 19% for predicting no change", "least_change_taken_as_resolved": "7%"}, "dielectric constant κ": {"bar": "missed, with an error in a change of 37% (45% among films), against a bar of 15% and 90% for predicting no change", "least_change_taken_as_resolved": "57%"}, "mean bond length": {"bar": "missed, with an error in a change of 2.7% among films, against a bar of 2% and 22% for predicting no change", "least_change_taken_as_resolved": "4%"}, "mean coordination number": {"bar": "missed, with an error in a change of 13% (15% among films), against a bar of 10% and 69% for predicting no change", "least_change_taken_as_resolved": "17%"}}}, "atoms_in_the_cell": {"Ga": 21, "In": 13, "O": 59, "Sn": 4}, "density_g_per_cm3": 5.996, "youngs_modulus_gpa": 121.132, "mean_coordination": 5.079, "mean_bond_length_angstrom": 2.013, "formation_energy_ev_per_atom": -1.919, "static_dielectric_constant": 13.69, "refractive_index": 2.026, "bulk_modulus_gpa": 112.001, "shear_modulus_gpa": 45.892, "electronic_dielectric_constant": 3.943, "hse06_gap_between_levels_at_gamma_ev": 2.836, "failures": [], "structure_from_the_learned_potential": {"cubic_cell_side_angstrom": 10.674, "positions_angstrom": {"Ga": [[1.482, 6.622, 0.427], [8.397, 4.338, 7.966], [1.338, 1.717, 0.575], [10.18, 10.152, 5.892], [6.152, 7.995, 4.771], [8.526, 7.678, 2.583], [0.732, 9.388, 2.049], [7.959, 2.103, 5.651], [4.356, 2.109, 0.524], [5.04, 0.099, 6.237], [5.27, 3.018, 7.071], [6.188, 6.93, 0.371], [2.32, 7.117, 8.286], [0.571, 7.312, 4.327], [8.058, 10.503, 3.231], [4.851, 0.074, 3.351], [4.093, 2.751, 3.846], [6.191, 4.035, 9.568], [5.461, 9.817, 0.542], [5.651, 5.604, 3.163], [3.562, 10.643, 8.861]], "In": [[9.284, 7.289, 9.895], [9.774, 4.007, 0.342], [5.72, 7.544, 8.181], [1.421, 4.493, 3.017], [2.415, 4.043, 9.009], [0.353, 4.478, 6.266], [2.259, 1.514, 5.797], [7.498, 10.192, 8.013], [3.493, 5.651, 5.839], [3.469, 7.664, 2.588], [10.418, 1.936, 8.378], [6.977, 2.682, 2.36], [10.629, 1.688, 3.377]], "O": [[4.117, 1.106, 4.797], [0.053, 10.639, 7.67], [2.639, 6.069, 9.803], [4.468, 3.369, 8.727], [4.214, 1.556, 2.284], [9.162, 2.957, 6.917], [4.628, 6.753, 4.302], [7.382, 8.772, 3.603], [8.418, 4.187, 2.003], [0.481, 7.694, 8.666], [1.335, 2.785, 7.092], [0.321, 3.796, 9.248], [5.074, 9.498, 4.879], [9.806, 9.442, 10.363], [6.624, 4.144, 7.596], [8.192, 1.015, 9.111], [2.278, 6.03, 1.987], [9.332, 5.661, 5.7], [10.266, 1.659, 10.497], [7.921, 7.259, 0.887], [6.791, 7.204, 6.29], [7.153, 10.25, 1.056], [5.96, 2.984, 0.446], [8.128, 3.882, 9.729], [1.609, 5.799, 4.745], [10.439, 6.028, 0.405], [0.519, 3.141, 1.729], [2.276, 2.904, 4.036], [9.147, 5.994, 8.149], [3.674, 0.914, 7.284], [5.388, 8.348, 10.18], [2.708, 9.026, 8.589], [1.924, 5.424, 7.33], [1.104, 0.506, 1.982], [7.294, 6.247, 3.615], [10.434, 3.682, 4.277], [7.538, 3.391, 4.453], [5.251, 3.882, 3.005], [1.682, 8.47, 3.399], [3.936, 7.038, 7.275], [5.503, 9.723, 7.743], [1.513, 8.512, 0.591], [6.385, 1.493, 6.548], [4.66, 0.496, 10.247], [9.936, 6.553, 3.207], [7.86, 8.175, 8.575], [0.815, 0.376, 4.891], [10.52, 8.215, 5.75], [6.529, 0.889, 3.445], [8.814, 1.278, 2.125], [9.61, 9.296, 2.569], [5.062, 6.534, 1.716], [4.284, 3.72, 5.677], [6.052, 5.88, 9.577], [8.973, 0.785, 4.766], [4.493, 9.427, 2.097], [2.74, 2.888, 0.164], [8.461, 9.461, 6.341], [1.89, 0.565, 9.744]], "Sn": [[8.79, 7.419, 6.724], [0.868, 9.546, 9.309], [8.769, 0.394, 0.254], [8.794, 4.882, 3.884]]}}, "structure_relaxed_by_dft": {"cubic_cell_side_angstrom": 10.661, "positions_angstrom": {"Ga": [[1.489, 6.616, 0.423], [8.379, 4.333, 7.952], [1.346, 1.719, 0.578], [10.167, 10.14, 5.88], [6.154, 7.956, 4.765], [8.518, 7.671, 2.583], [0.745, 9.381, 2.047], [7.948, 2.101, 5.64], [4.351, 2.119, 0.51], [5.031, 0.086, 6.214], [5.231, 2.955, 7.083], [6.176, 6.92, 0.365], [2.316, 7.111, 8.258], [0.581, 7.309, 4.328], [8.054, 10.495, 3.232], [4.849, 0.061, 3.342], [4.074, 2.734, 3.831], [6.184, 4.025, 9.548], [5.458, 9.806, 0.537], [5.644, 5.587, 3.161], [3.596, 10.623, 8.827]], "In": [[9.271, 7.294, 9.889], [9.758, 4.01, 0.342], [5.711, 7.533, 8.166], [1.394, 4.499, 3.012], [2.399, 4.039, 8.998], [0.349, 4.462, 6.263], [2.258, 1.514, 5.798], [7.459, 10.204, 7.991], [3.496, 5.615, 5.835], [3.472, 7.65, 2.599], [10.4, 1.939, 8.37], [6.976, 2.676, 2.354], [10.63, 1.69, 3.381]], "O": [[4.091, 1.078, 4.781], [0.047, 10.63, 7.662], [2.646, 6.063, 9.782], [4.45, 3.37, 8.742], [4.202, 1.542, 2.268], [9.159, 2.953, 6.9], [4.617, 6.725, 4.305], [7.376, 8.768, 3.607], [8.399, 4.204, 2.003], [0.467, 7.694, 8.641], [1.335, 2.775, 7.095], [0.307, 3.813, 9.228], [5.067, 9.457, 4.871], [9.81, 9.442, 10.366], [6.604, 4.1, 7.568], [8.176, 1.025, 9.102], [2.283, 6.023, 1.988], [9.317, 5.66, 5.705], [10.264, 1.651, 10.477], [7.91, 7.261, 0.885], [6.793, 7.182, 6.299], [7.15, 10.241, 1.071], [5.968, 2.981, 0.448], [8.121, 3.86, 9.717], [1.617, 5.791, 4.742], [10.424, 6.031, 0.415], [0.508, 3.144, 1.726], [2.247, 2.897, 4.028], [9.117, 5.996, 8.157], [3.714, 0.989, 7.283], [5.359, 8.334, 10.157], [2.698, 9.026, 8.526], [1.915, 5.411, 7.319], [1.115, 0.513, 1.988], [7.28, 6.254, 3.629], [10.41, 3.678, 4.282], [7.518, 3.396, 4.446], [5.239, 3.864, 2.992], [1.697, 8.471, 3.405], [3.938, 7.023, 7.249], [5.45, 9.712, 7.752], [1.526, 8.51, 0.578], [6.399, 1.449, 6.546], [4.68, 0.511, 10.223], [9.93, 6.54, 3.21], [7.849, 8.198, 8.577], [0.83, 0.367, 4.886], [10.512, 8.212, 5.752], [6.521, 0.897, 3.469], [8.81, 1.287, 2.122], [9.612, 9.289, 2.581], [5.052, 6.517, 1.711], [4.266, 3.677, 5.668], [6.071, 5.875, 9.545], [8.978, 0.789, 4.759], [4.49, 9.401, 2.089], [2.732, 2.907, 0.171], [8.437, 9.46, 6.329], [1.912, 0.568, 9.725]], "Sn": [[8.787, 7.424, 6.734], [0.874, 9.547, 9.29], [8.759, 0.401, 0.253], [8.776, 4.881, 3.888]]}}, "run_times": ["r²SCAN response to a field in our DFT code, 4 runs (97 to 102 atoms): 26 to 33 s each on one H100."]}